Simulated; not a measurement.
{"step": "C2H4* → CH2CH* + H*", "face": "C54-TiSi₂(131)", "about": "Part of a network of reactions for the thermal atomic layer deposition of TiSi2 on itself. The slab was cut from the crystal at rev-vdW-DF2's lattice (a = 4.805, b = 8.267, c = 8.541 Å), and is 7.5 Å thick, with its lowest 50% of atoms held and Si and Ti outermost. In rev-vdW-DF2 its surface energy is 10% above that of the lowest face that was tried, (111), at chemical potentials midway between those of the film's equilibria with its two neighbouring solids. In rev-vdW-DF2's tests of this slab with Cl, CO and an adatom, a finer k-mesh than the energies' moved an energy of adsorption by up to 0.01 eV (0.8%), a wider cell (where the site was the same) by 0.008 eV (0.5%), and more held layers by 0.01 eV (0.7%), where the percentages are of those energies' mean size. By rev-vdW-DF2's static energies this ending would take up more Si even at the film's Si-poor limit, so a lone fragment here binds to a face that would probably be partly covered. The film is taken to be this form of the crystal, though it may grow in another, or be amorphous.", "method": "Plane-wave PAW DFT in our DFT code. rev-vdW-DF2 made the structures and vibrations, from starts that learned potentials proposed, and r²SCAN+rVV10, optB88-vdW and RPBE are single points on those structures. optB88-vdW is close kin to rev-vdW-DF2, so their agreement shows little, and RPBE has no dispersion, so it binds large fragments too weakly. A star marks what is adsorbed. Each fragment is alone in its cell on a clean face, where a film that grows is crowded and rough. Energies are electronic, with no zero-point energy unless they say so. The slab is Ti24Si48, with its lowest 36 atoms held, in a cell of 1.11 nm² by 25 Å, with a dipole correction. Its k-mesh is 2×2 shifted for structures and 3×3 shifted for energies, which are extrapolated from a Gaussian smearing of 0.2 eV. Each energy had a search for lower electronic states. rev-vdW-DF2's also tested for a magnet, and the other methods have spin only where it found one. Wavenumbers are with the slab held still, so by the reduced mass the stretch of a bond to one of its atoms is too low, by up to about half where that atom is much the lighter. Reactants and products are each at their lowest found, and apart, from runs that aren't among those timed here. Free molecules and solids were relaxed in rev-vdW-DF2 too, in cells and meshes of their own, and each method has one cutoff for them and the slab. Atoms count as bonded within 1.22 times the sum of their covalent radii plus 0.1 Å, and hollows of different stacking aren't told apart.", "search": "The learned potential PET-MAD began 18 scans and 40 guesses with the bonds half made, and refined the lowest, which it also tried at 24 other places. Another learned potential climbed from 32 copies of the lowest tops. DFT tried 4 of the lowest paths, and a lower one may exist. Moves between sites and conformers are taken to be faster than the step. One calculator jumped between all these structures, which is the likely cause of any warning on its trajectory's energy.", "known_errors": ["Against 15 barriers of small molecules on Ru, Rh, Ir and NiAl, derived from measurements (three are those of functionals that match molecular beams, one of them RPBE), the mean absolute error was 0.41 eV (46% of the mean size) in rev-vdW-DF2, 0.50 (55%) in r²SCAN+rVV10, 0.35 (39%) in optB88-vdW and 0.16 (18%) in RPBE. On average rev-vdW-DF2 put the 7 from the gas 0.56 eV (77%) too low, the 5 splittings on the surface 0.29 eV (31%) too low and the 3 recombinations 0.28 eV (22%) too high. In rev-vdW-DF2, 29 differences between them of over 0.2 eV (0.87 on average) were 58% off, and 86% had the right sign. So rev-vdW-DF2 missed our pass mark (0.2 eV and 25%, with differences under 50% off and 85% right in sign). RPBE met it. Trends between faces are barely tested. No measured case had a halogen, a precursor or a large ligand, or was on Mo or a silicide.", "A random 162 steps were searched again on PET-MAD alone, about three times as hard and from another seed. In rev-vdW-DF2 its top was over 0.1 eV lower (about 14% of a typical barrier) in 24, and that much higher in 11. Only 10 of the lower ones were converged saddles that lead to the products, and those were at most 0.5 eV lower.", "As a test of the program alone, VASP made r²SCAN+rVV10 single points on the same structures for 1099 steps of smaller fragments without spin. Its barriers differed from our DFT code's by a mean 0.004 eV (0.6% of their mean size), and by at most 0.03."], "outcome": "The top is a saddle that was converged on DFT's forces, with a negative curvature along its mode. DFT relaxations from its two sides gave the structures before and after it. Those could stop at 0.05 eV/Å, so either may be a shelf and no true minimum.", "top_above_the_reactants_eV": {"rev-vdW-DF2": 0.85, "r²SCAN+rVV10": 0.95, "optB88-vdW": 0.87, "RPBE": 0.94, "range": "0.10 eV, 11% of their mean size (0.10 eV without RPBE)"}, "top_above_the_free_molecule_eV": {"rev-vdW-DF2": -0.5, "r²SCAN+rVV10": -0.56, "optB88-vdW": -0.44, "RPBE": 0.29, "range": "0.85 eV, 190% of their mean size (0.12 eV without RPBE)", "signs": "differ, but only by RPBE's"}, "reaction_energy_eV": {"rev-vdW-DF2": 0.0, "r²SCAN+rVV10": 0.04, "optB88-vdW": 0.01, "RPBE": 0.16, "range": "0.16 eV, of values near zero (0.04 eV without RPBE)", "signs": "too near zero to tell"}, "rates": {"about": "By transition-state theory, at kT/h over the highest in free energy of the top and the two sides, with no tunnelling, diffusion or count of equivalent paths. Where two fragments meet, a constant is per site, and is to be multiplied by both coverages. The adsorbate's atoms vibrate harmonically on a rigid slab, with imaginary modes and those under 50 cm⁻¹ raised to that, which understates the entropy of what is loosely bound.", "°C": [200, 300, 400], "forward": {"rev-vdW-DF2_zero_point_change_to_the_top_eV": -0.15, "rev-vdW-DF2_prefactor_over_the_top_at_300_°C_per_s": "1.4e+13", "log10_rate_constant_per_s": {"rev-vdW-DF2": [5.6, 7.0, 8.0], "r²SCAN+rVV10": [4.6, 6.2, 7.3], "optB88-vdW": [5.5, 6.9, 7.9], "RPBE": [4.7, 6.3, 7.4], "range": [1.0, 0.8, 0.7], "range_without_RPBE": [1.0, 0.8, 0.7]}}, "backward": {"rev-vdW-DF2_zero_point_change_to_the_top_eV": 0.01, "rev-vdW-DF2_prefactor_over_the_top_at_300_°C_per_s": "8.6e+12", "log10_rate_constant_per_s": {"rev-vdW-DF2": [3.6, 5.3, 6.5], "r²SCAN+rVV10": [3.1, 4.8, 6.1], "optB88-vdW": [3.6, 5.3, 6.4], "RPBE": [4.5, 6.0, 7.1], "range": [1.4, 1.2, 1.0], "range_without_RPBE": [0.5, 0.5, 0.4]}}, "from_the_gas": {"about": "Of an ideal gas that is trapped at every collision, and then either leaves or takes this step, on 15 sites a nm².", "collisions_per_site_and_s_at_10_Pa": [15000.0, 14000.0, 13000.0], "log10_chance_per_collision": {"rev-vdW-DF2": [0.0, 0.0, -0.1], "r²SCAN+rVV10": [0.0, 0.0, -0.1], "optB88-vdW": [0.0, -0.1, -0.3], "RPBE": [-6.3, -5.8, -5.5], "range": [6.3, 5.8, 5.4], "range_without_RPBE": [0.0, 0.1, 0.2]}}}, "in_rev-vdW-DF2": {"apart": {"C2H4*": "C to 1 Si and 1 Ti; H to 1 Ti; C to 1 Si", "CH2CH*": "C to 1 Si and 2 Ti; H to 1 Ti; C to 1 Ti", "H*": "H to 2 Ti"}, "along_the_path": {"before": {"eV_against_the_top_on_the_structures_mesh": -0.37, "parting_C1–H2_Å": 1.13, "bonded": "C to 1 Si and 1 Ti (×2); H to 1 Ti"}, "top": {"eV_against_the_top_on_the_structures_mesh": 0.0, "parting_C1–H2_Å": 1.52, "bonded": "C to 1 Si and 1 Ti; H to 1 Si and 1 Ti; C to 1 Ti"}, "after": {"eV_against_the_top_on_the_structures_mesh": -0.08, "parting_C1–H2_Å": 2.01, "bonded": "C to 1 Si and 1 Ti; H to 1 Si and 1 Ti; C to 1 Ti"}}, "at_the_top": {"bonds_to_the_slab_Å": {"C1–Si(s)": [1.92], "C1–Ti(s)": [2.33], "H2–Si(s)": [1.78], "H2–Ti(s)": [1.83], "C4–Ti(s)": [2.31]}, "own_bonds_Å": {"C1–H3": 1.1, "C1–C4": 1.43, "C4–H5": 1.1, "C4–H6": 1.09}, "bader_charge_e": -1.23, "bader_charges_e": {"C1": -0.79, "H2": -0.29, "H3": 0.05, "C4": -0.26, "H5": 0.02, "H6": 0.03}, "work_function_eV": {"clean": 4.38, "with_it": 4.36}, "d_band_centre_of_the_bonded_atoms_when_clean_eV": 0.95, "largest_move_of_a_slab_atom_Å": 0.22, "wavenumbers_cm-1": "623i 147 227 360 410 530 547 742 782 925 1094 1134 1207 1411 1456 2977 3001 3081", "structure_Å": "C1 0.00 0.00 1.57; H2 0.23 -1.23 0.71; H3 -0.59 -0.71 2.16; C4 1.23 0.51 2.08; H5 1.68 0.00 2.94; H6 1.47 1.57 1.99; Si(s) -0.91 0.89 0.14; Ti(s) 1.66 -0.35 -0.02; Si(s) 0.18 -2.36 -0.66"}}, "notes": ["No barrier was sought between the gas and its adsorbed state."], "run_times": ["a search for a fragment's poses with the learned potential PET-MAD (78 atoms): 161 s on 16 vCPUs (AMD EPYC).", "a search for a step's saddles with the learned potential PET-MAD (78 atoms): 965 s on 16 vCPUs (Intel Xeon).", "rev-vdW-DF2 search for a saddle and its ends in our DFT code, with the learned potential PET-MAD choosing the steps, 2 runs (78 atoms): 228 to 477 s each on 16 vCPUs (Intel Xeon).", "rev-vdW-DF2 relaxation of a slab in our DFT code (72 atoms): 31 s on 16 vCPUs (AMD EPYC).", "rev-vdW-DF2 single point on a slab in our DFT code, with a search for lower electronic states, 3 runs (72 to 78 atoms): 14 to 344 s each on 16 vCPUs (AMD EPYC).", "r²SCAN+rVV10 single point on a slab in our DFT code, with a search for lower electronic states, 2 runs (72 to 78 atoms): 104 to 132 s each on 16 vCPUs (AMD EPYC).", "optB88-vdW single point on a slab in our DFT code, with a search for lower electronic states, 2 runs (72 to 78 atoms): 31 to 44 s each on 16 vCPUs (AMD EPYC).", "RPBE single point on a slab in our DFT code, with a search for lower electronic states, 2 runs (72 to 78 atoms): 28 to 40 s each on 16 vCPUs (AMD EPYC, Intel Xeon).", "searches for saddles and their ends with a learned potential, and not DFT (78 atoms): 15 s on one shared H100.", "rev-vdW-DF2 force constants of an adsorbate by finite differences in our DFT code (78 atoms): 607 s on 16 vCPUs (AMD EPYC)."]}